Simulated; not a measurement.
{"material": "amorphous As₁₄Te₅₄S₃₂", "nominal_atomic_percent": {"As": 14.0, "S": 32.0, "Te": 54.0}, "how_its_cells_were_made": "A learned potential (a NEP) cooled 6 melts of about 100 atoms (starting temperature 1200 K) at 0.7 K/ps, under 0.3 GPa, and another, PET-MAD, annealed them. VASP, in r²SCAN+rVV10 without spin, then relaxed each glass's atoms and volume at 0 K. The melts were cooled under a load, which was chosen to bring six trial glasses near their measured densities. So fast a quench leaves more disorder than a real glass has, and the composition may really crystallise or unmix.", "cell": "Number 2 of 6. One cell's values scatter about the glass's.", "atoms_in_the_cell": {"As": 14, "S": 32, "Te": 54}, "structure": {"method": "A learned potential's quench, last relaxed in r²SCAN+rVV10 by our DFT code.", "cubic_cell_side_angstrom": 14.654, "positions_angstrom": {"As": [[6.66, 3.14, 12.23], [2.6, 0.87, 6.53], [0.31, 8.87, 14.14], [1.73, 3.14, 10.65], [10.9, 12.63, 5.63], [13.9, 7.81, 11.08], [10.68, 10.45, 14.2], [8.99, 13.86, 3.34], [1.79, 14.61, 11.84], [6.91, 9.73, 12.65], [10.83, 10.33, 2.79], [2.05, 4.1, 7.57], [7.08, 1.2, 5.0], [0.5, 13.27, 5.6]], "S": [[8.4, 11.29, 12.17], [0.34, 4.25, 9.02], [5.95, 4.15, 3.65], [2.14, 8.67, 12.92], [1.12, 14.09, 7.63], [9.14, 7.54, 13.77], [12.19, 8.3, 9.67], [6.01, 0.16, 6.76], [3.22, 2.7, 8.95], [9.3, 0.73, 5.06], [6.77, 14.29, 3.31], [13.63, 4.52, 12.15], [13.44, 9.47, 12.53], [11.07, 11.01, 7.18], [9.36, 11.24, 1.26], [8.91, 11.99, 4.67], [11.57, 12.36, 13.3], [10.48, 7.34, 2.06], [1.27, 2.6, 6.02], [8.21, 4.38, 11.14], [13.07, 6.42, 12.72], [5.16, 8.57, 3.03], [0.2, 4.43, 3.29], [13.53, 0.29, 5.59], [3.31, 1.49, 12.2], [4.97, 4.32, 11.33], [2.25, 14.32, 4.6], [12.21, 11.97, 3.82], [7.09, 8.31, 10.8], [4.92, 10.67, 12.04], [0.41, 1.27, 10.62], [12.38, 10.13, 1.12]], "Te": [[3.52, 9.72, 1.4], [11.74, 6.0, 7.32], [3.53, 3.08, 0.52], [8.69, 4.76, 0.34], [0.67, 2.1, 2.36], [6.4, 1.27, 10.28], [12.34, 13.54, 0.63], [5.67, 12.95, 11.34], [12.34, 14.17, 9.23], [9.25, 7.47, 11.46], [10.53, 9.89, 10.69], [3.94, 13.9, 0.36], [9.05, 0.57, 10.49], [6.84, 8.19, 1.36], [11.93, 3.86, 1.27], [13.54, 12.12, 10.63], [13.21, 9.51, 4.86], [2.69, 10.73, 9.68], [14.26, 6.98, 5.68], [0.9, 9.79, 3.18], [2.43, 10.2, 5.4], [5.59, 8.14, 6.49], [9.42, 6.72, 4.22], [5.54, 12.47, 6.55], [8.83, 5.9, 7.58], [2.73, 5.89, 0.82], [8.6, 0.42, 14.22], [12.03, 3.73, 5.86], [10.26, 3.93, 12.34], [14.2, 3.26, 14.36], [1.69, 11.16, 13.97], [11.91, 3.5, 10.11], [12.71, 6.41, 2.23], [9.82, 4.07, 4.03], [2.21, 5.71, 3.51], [11.29, 1.13, 14.02], [4.48, 6.36, 12.64], [0.19, 10.88, 8.53], [5.21, 4.35, 6.03], [1.98, 7.84, 6.84], [6.02, 5.61, 0.62], [6.97, 11.26, 8.59], [12.92, 1.05, 3.4], [10.23, 2.06, 8.33], [7.67, 3.35, 7.35], [3.24, 7.17, 10.11], [4.1, 2.67, 3.18], [3.39, 13.48, 9.75], [9.97, 12.76, 8.67], [8.05, 9.26, 6.94], [4.83, 12.06, 2.21], [1.16, 13.81, 0.65], [7.9, 2.31, 1.45], [5.32, 6.24, 8.57]]}}, "density": {"method": "The volume that VASP's r²SCAN+rVV10 gave after the learned potential's quench.", "known_error": "It was about 4% under the measured density in 32 chalcogenide glasses and films.", "g_per_cm3": 4.73}, "thermal_conductivity": {"method": "Calculated by the harmonic theory of Allen and Feldman, in r²SCAN+rVV10 without spin, by our plane-wave PAW DFT code. That relaxed the cell's atoms again at its volume, to 0.003 eV/Å, and found its force constants by perturbation theory, at 300 eV and Γ. They were interpolated to 4×4×4 wavevectors. The long-ranged forces of the Born charges are left out in this cell, where the filled and empty levels at that k-point, which may be a defect's, lie within 0.5 eV, and the levels there are smeared by 0.05 eV. A mode's diffusivity sums its couplings to the others by the heat flux, and we gave that sum's delta function a Gaussian's standard deviation of 0.35 meV, which is four spacings of the lower half of the modes. The modes have Bose–Einstein statistics, and the structure is frozen at every temperature. Anharmonicity, the long free paths of sound waves, any electrons' heat and a film's interfaces are left out.", "known_error": "It usually reads low, and it failed its check on changes. For about 35 chalcogenide glasses and films at room temperature, it gave a median of about 0.75 of the measured value, and 0.6 to 1.15 for eight in ten. Most bulk selenides read about 0.7, as did Ge₂Sb₂Te₅, the best-measured film, while one laboratory's films and two Te-rich glasses mostly read high. It followed the changes among bulk Ge–Ga–Se glasses, but among like tellurides it did worse than assuming none. Other temperatures are unchecked, and many such glasses soften or crystallise below 600 K.", "at_300_k_w_per_m_k": 0.134, "along_x_y_and_z_at_300_k_w_per_m_k": [0.131, 0.143, 0.127], "by_temperature_w_per_m_k": {"100 K": 0.124, "150 K": 0.13, "200 K": 0.132, "250 K": 0.133, "300 K": 0.134, "400 K": 0.134, "500 K": 0.135, "600 K": 0.135}}, "run_times": ["r²SCAN+rVV10 relaxation, perturbation theory and Allen–Feldman sums in our DFT code (100 atoms): 819 s on 16 vCPUs (AMD EPYC)."]}